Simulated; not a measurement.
{"step": "H2O* + I* → HI* + OH*", "face": "Mo(111)", "about": "Part of a network of reactions for the thermal atomic layer deposition of Mo on itself. The slab was cut from the crystal at rev-vdW-DF2's lattice (a = 3.149 Å), and is 9.7 Å thick, with its lowest 50% of atoms held. In rev-vdW-DF2 its surface energy is 8% above that of the lowest face that was tried, (110). In rev-vdW-DF2's tests of this slab with Cl, CO and an adatom, a finer k-mesh than the energies' moved an energy of adsorption by up to 0.03 eV (1.5%), a wider cell (where the site was the same) by 0.010 eV (0.6%), and more held layers by 0.06 eV (3.7%), where the percentages are of those energies' mean size.", "method": "Plane-wave PAW DFT in our DFT code. rev-vdW-DF2 made the structures and vibrations, from starts that learned potentials proposed, and r²SCAN+rVV10, optB88-vdW and RPBE are single points on those structures. optB88-vdW is close kin to rev-vdW-DF2, so their agreement shows little, and RPBE has no dispersion, so it binds large fragments too weakly. A star marks what is adsorbed. Each fragment is alone in its cell on a clean face, where a film that grows is crowded and rough. Energies are electronic, with no zero-point energy unless they say so. The slab is Mo84, with its lowest 42 atoms held, in a cell of 1.20 nm² by 27.5 Å, with a dipole correction. Its k-mesh is 2×2 shifted for structures and 3×3 shifted for energies, which are extrapolated from a Gaussian smearing of 0.2 eV. Each energy had a search for lower electronic states. rev-vdW-DF2's also tested for a magnet, and the other methods have spin only where it found one. Wavenumbers are with the slab held still, so by the reduced mass the stretch of a bond to one of its atoms is too low, by up to about half where that atom is much the lighter. Reactants and products are each at their lowest found, and apart, from runs that aren't among those timed here. Atoms count as bonded within 1.22 times the sum of their covalent radii plus 0.1 Å, and hollows of different stacking aren't told apart.", "search": "The learned potential PET-MAD began 36 scans and 80 guesses with the bonds half made, and refined the lowest, which it also tried at 24 other places. Another learned potential climbed from 32 copies of the lowest tops. DFT tried 4 of the lowest paths, and a lower one may exist. Moves between sites and conformers are taken to be faster than the step. One calculator jumped between all these structures, which is the likely cause of any warning on its trajectory's energy.", "known_errors": ["Against 15 barriers of small molecules on Ru, Rh, Ir and NiAl, derived from measurements (three are those of functionals that match molecular beams, one of them RPBE), the mean absolute error was 0.41 eV (46% of the mean size) in rev-vdW-DF2, 0.50 (55%) in r²SCAN+rVV10, 0.35 (39%) in optB88-vdW and 0.16 (18%) in RPBE. On average rev-vdW-DF2 put the 7 from the gas 0.56 eV (77%) too low, the 5 splittings on the surface 0.29 eV (31%) too low and the 3 recombinations 0.28 eV (22%) too high. In rev-vdW-DF2, 29 differences between them of over 0.2 eV (0.87 on average) were 58% off, and 86% had the right sign. So rev-vdW-DF2 missed our pass mark (0.2 eV and 25%, with differences under 50% off and 85% right in sign). RPBE met it. Trends between faces are barely tested. No measured case had a halogen, a precursor or a large ligand, or was on Mo or a silicide.", "A random 162 steps were searched again on PET-MAD alone, about three times as hard and from another seed. In rev-vdW-DF2 its top was over 0.1 eV lower (about 14% of a typical barrier) in 24, and that much higher in 11. Only 10 of the lower ones were converged saddles that lead to the products, and those were at most 0.5 eV lower.", "As a test of the program alone, VASP made r²SCAN+rVV10 single points on the same structures for 1099 steps of smaller fragments without spin. Its barriers differed from our DFT code's by a mean 0.004 eV (0.6% of their mean size), and by at most 0.03."], "outcome": "The top is a saddle that was converged on DFT's forces, with a negative curvature along its mode. DFT relaxations from its two sides gave the structures before and after it. Those could stop at 0.05 eV/Å, so either may be a shelf and no true minimum.", "top_above_the_reactants_eV": {"rev-vdW-DF2": 1.53, "r²SCAN+rVV10": 1.68, "optB88-vdW": 1.46, "RPBE": 1.57, "range": "0.22 eV, 14% of their mean size (0.22 eV without RPBE)"}, "reaction_energy_eV": {"rev-vdW-DF2": 1.36, "r²SCAN+rVV10": 1.47, "optB88-vdW": 1.36, "RPBE": 1.52, "range": "0.16 eV, 11% of their mean size (0.11 eV without RPBE)", "signs": "agree"}, "rates": {"about": "By transition-state theory, at kT/h over the highest in free energy of the top and the two sides, with no tunnelling, diffusion or count of equivalent paths. Where two fragments meet, a constant is per site, and is to be multiplied by both coverages. The adsorbate's atoms vibrate harmonically on a rigid slab, with imaginary modes and those under 50 cm⁻¹ raised to that, which understates the entropy of what is loosely bound.", "°C": [200, 300, 400], "forward": {"rev-vdW-DF2_zero_point_change_to_the_top_eV": -0.14, "rev-vdW-DF2_prefactor_over_the_top_at_300_°C_per_s": "1.0e+12", "log10_rate_constant_per_s": {"rev-vdW-DF2": [-2.8, -0.2, 1.6], "r²SCAN+rVV10": [-4.5, -1.6, 0.4], "optB88-vdW": [-2.2, 0.3, 2.1], "RPBE": [-3.3, -0.6, 1.3], "range": [2.3, 1.9, 1.7], "range_without_RPBE": [2.3, 1.9, 1.7]}}, "backward": {"rev-vdW-DF2_zero_point_change_to_the_top_eV": 0.01, "rev-vdW-DF2_prefactor_over_the_top_at_300_°C_per_s": "5.0e+12", "log10_rate_constant_per_s": {"rev-vdW-DF2": [10.9, 11.2, 11.4], "r²SCAN+rVV10": [10.4, 10.8, 11.1], "optB88-vdW": [11.5, 11.8, 11.9], "RPBE": [12.0, 12.2, 12.3], "range": [1.6, 1.4, 1.2], "range_without_RPBE": [1.1, 1.0, 0.8]}}}, "in_rev-vdW-DF2": {"apart": {"H2O*": "O to 1 Mo", "I*": "I to 3 Mo", "HI*": "I to 3 Mo", "OH*": "O to 2 Mo"}, "along_the_path": {"before": {"eV_against_the_top_on_the_structures_mesh": -1.56, "parting_O1–H2_Å": 0.99, "forming_H2–I4_Å": 2.75, "bonded": "O to 1 Mo; I to 3 Mo"}, "top": {"eV_against_the_top_on_the_structures_mesh": 0.0, "parting_O1–H2_Å": 2.47, "forming_H2–I4_Å": 1.67, "bonded": "O to 2 Mo; I to 1 Mo"}, "after": {"eV_against_the_top_on_the_structures_mesh": -0.07, "parting_O1–H2_Å": 4.17, "forming_H2–I4_Å": 1.73, "bonded": "O to 2 Mo; I to 2 Mo"}}, "at_the_top": {"bonds_to_the_slab_Å": {"O1–Mo(s)": [2.12, 2.21], "I4–Mo(s)": [2.86]}, "own_bonds_Å": {"O1–H3": 0.98, "H2–I4": 1.67}, "bader_charge_e": -0.64, "bader_charges_e": {"O1": -1.17, "H2": -0.03, "H3": 0.53, "I4": 0.03}, "work_function_eV": {"clean": 4.27, "with_it": 3.95}, "d_band_centre_of_the_bonded_atoms_when_clean_eV": -0.13, "largest_move_of_a_slab_atom_Å": 0.11, "wavenumbers_cm-1": "97i 20 68 83 128 255 333 418 582 676 1910 3552", "structure_Å": "O1 0.00 0.00 1.37; H2 -1.46 0.85 3.18; H3 0.86 0.32 1.71; I4 -2.47 2.11 2.75; Mo(s) -0.50 0.82 -0.62; Mo(s) 0.37 -1.62 0.06; Mo(s) -3.10 1.33 0.06"}}, "run_times": ["a search for a fragment's poses with the learned potential PET-MAD (87 atoms): 173 s on 16 vCPUs (AMD EPYC).", "a search for a step's saddles with the learned potential PET-MAD (88 atoms): 2,844 s on 16 vCPUs (AMD EPYC).", "rev-vdW-DF2 search for a saddle and its ends in our DFT code, with the learned potential PET-MAD choosing the steps, 2 runs (88 atoms): 963 to 1,790 s each on 16 vCPUs (AMD EPYC, Intel Xeon).", "rev-vdW-DF2 relaxation of a slab in our DFT code (84 atoms): 71 s on 16 vCPUs (Intel Xeon).", "rev-vdW-DF2 single point on a slab in our DFT code, with a search for lower electronic states, 3 runs (84 to 88 atoms): 73 to 995 s each on 16 vCPUs (AMD EPYC, Intel Xeon).", "r²SCAN+rVV10 single point on a slab in our DFT code, with a search for lower electronic states, 2 runs (84 to 88 atoms): 220 to 265 s each on 16 vCPUs (AMD EPYC).", "optB88-vdW single point on a slab in our DFT code, with a search for lower electronic states, 2 runs (84 to 88 atoms): 70 to 255 s each on 16 vCPUs (AMD EPYC, Intel Xeon).", "RPBE single point on a slab in our DFT code, with a search for lower electronic states, 2 runs (84 to 88 atoms): 80 to 164 s each on 16 vCPUs (AMD EPYC, Intel Xeon).", "searches for saddles and their ends with a learned potential, and not DFT (88 atoms): 28 s on one shared H100.", "rev-vdW-DF2 force constants of an adsorbate by finite differences in our DFT code (88 atoms): 2,019 s on 16 vCPUs (Intel Xeon)."]}